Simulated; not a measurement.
{"formula": "RaNpO3", "space_group": "Imma", "property": "electric field gradients and quadrupole couplings", "method": {"name": "r²SCAN+U (U = 1 eV on Np)", "program": "dft", "known_error": "In our tests on 74 crystals, none a known magnet or with a U, 83 quadrupole couplings lay typically 10% from the measured ones, but small ones can be far off, and in four salts with nearly degenerate d orbitals Fe's Mössbauer splittings were mostly 1.6 to 3 times too large."}, "notes": ["The gradients are for atoms at rest. Vzz is the tensor's principal value of largest size. A coupling is the size of eQVzz/h, for the isotope's tabulated quadrupole moment Q (Stone, IAEA, INDC(NDS)-0833, 2021). A site's number counts its element's sites in the structure's order.", "Spin–orbit coupling is left out, which can move the gradients at and beside Np. In our tests it moved some heavy elements' by next to nothing, and Bi's in Bi₂Se₃ by over half.", "We haven't compared a gradient at Ra with measurement, so the known error doesn't cover it.", "The gradients are those of the magnetic state, whose order, uneven filling of the orbitals or slight distortion can give a site a gradient or an asymmetry that the structure's symmetry forbids. Where it makes a site's atoms differ, the largest is given. An NQR line leaves out the hyperfine field of that order, which would split it.", "The remaining notes are on the crystal's structure and ground state.", "Nearly all the compounds of Ra from which the hull is built are copies of like elements' compounds, so a missing competing phase is likelier than usual.", "The ground state's moments on neptunium are the spins alone, without the orbital moments that spin–orbit coupling brings. The real moments on neptunium, and their order, may be quite different, or they may vanish.", "With spin–orbit coupling a gap in r²SCAN+U is usually too narrow, so it needn't be nearer the real one than the gap without.", "r²SCAN+U can choose the wrong magnetic order, or give one to a crystal that really has none."], "caution": "Some of these results are doubtful; see the notes after them.", "values": {"sites": {"Ra": {"Vzz_1e21_V_per_m2": -9.99, "asymmetry": 0.63}, "Np": {"Vzz_1e21_V_per_m2": null}, "O1": {"Vzz_1e21_V_per_m2": 0.66, "asymmetry": 0.1, "Vzz_axis": "along a", "isotope": "17O", "quadrupole_coupling_size_MHz": 0.407, "highest_NQR_line_MHz": 0.122}, "O2": {"Vzz_1e21_V_per_m2": -0.57, "asymmetry": 0.48, "Vzz_axis": "towards a neighbouring Np", "isotope": "17O", "quadrupole_coupling_size_MHz": 0.352, "highest_NQR_line_MHz": 0.101}}}, "structure": {"cell": {"a": 6.295, "b": 8.879, "c": 6.335}, "sites": [["Ra", "4e", 0, 0.25, 0.4961], ["Np", "4a", 0, 0, 0], ["O", "4e", 0, 0.25, 0.9414], ["O", "8g", 0.25, 0.0315, 0.25]], "relaxed_in": "r²SCAN+U (U = 1 eV on Np)", "starting_structure": "a guess, made by putting other elements into another crystal's structure, with its cell estimated from like compounds, by learned potentials and a fit to DFT's volumes"}, "ground_state": {"method": "r²SCAN+U", "program": "dft", "energy_above_hull_meV_per_atom": 0, "magnetic_order": "antiferromagnetic"}, "notes_on_the_results": {"notes": ["In 10²¹ V/m², Vzz comes out as −5.34 (asymmetry 0.80) at Np. That isn't given as a value, since the f shell may be partly filled, and this calculation can't be relied on for which of its orbitals are filled.", "By Löwdin's projections, O1's p orbital along the axis of Vzz holds 1.65 electrons, and the two across it 1.62 each on average; O2's p orbital along the axis of Vzz holds 1.59 electrons, and the two across it 1.65 each on average. These counts move charge from anions to cations, so they compare only between sites with like neighbours, and to about 0.03 electron. In our tests an imbalance of under 0.2 electron followed the gradient poorly.", "Where the asymmetry is near 1, Vzz's sign and axis say little.", "The remaining notes are on the crystal's structure and ground state.", "The crystal's relaxation began in space group Pnma with 20 atoms in the primitive cell, and ended within 0.03 Å of the higher symmetry of space group Imma.", "The electrons with a U may settle in several states, and this is the lowest that a search found in this cell."]}, "run_times": {"this_property": ["r²SCAN+U single point with electric field gradients (20 atoms, 120 k-points, spin-polarised): 44 s on 16 vCPUs (AMD EPYC).", "r²SCAN+U single point (20 atoms, 120 k-points, spin-polarised): 70 s on 16 vCPUs (AMD EPYC).", "Together these used 30 vCPU-minutes."]}}